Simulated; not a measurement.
{"film": "amorphous In–Ga oxide (In:Ga = 1:2)", "defect": "two H in an oxygen vacancy", "method": "Plane-wave PAW DFT in VASP 6.6.1, with the potentials In_d, Ga_d_GW, Zn, O and H, at 450 eV, in a periodic amorphous cell of about 72 metal atoms, made self-consistent at the one k-point (¼, ¼, ¼). Each run begins with a rough one in PBEsol, which in a charged cell gives a BRMIX warning, as it starts from neutral atoms. Every run is a single point at a structure that r²SCAN relaxed in our DFT code, in a cell that a learned potential had quenched. A defect's structure is a minimum from a search about one site. It needn't be the lowest there, nor its charge the stable one. The cell has one defect for about 100 O, and a uniform background cancels any charge. Its O are matched to the perfect film's by the least movement, which also names any vacant site, and a distance from the defect is from the nearest of that site and its H. r²SCAN and LAK are meta-GGAs, and HSE06 is a screened hybrid. A shift is a core electron's binding energy, as XPS sees it, less its element's mean in the perfect cell. An initial-state shift has no hole, and is that of the depth of r²SCAN's 1s level, for the metals too. A shift with the hole comes from the cost in total energy of taking an electron from one atom's O 1s, In 3d, Ga 2p or Zn 2p shell and out of the cell, while the valence electrons relax, without spin, and the atoms and the other core electrons are held. That cost less the 1s level's depth is set against its mean over eight O, or two atoms of that metal, drawn at random from the perfect cell, and the difference is added to the initial-state shift. A defect's cell is aligned with the perfect one on the levels of the half of the atoms that lie furthest from the defect. The atoms described are any hydroxyl's O, the nearest metal to any H on metal and, where electrons are trapped, the nearby metal or pair of metals whose spheres gain most s electrons in r²SCAN. Beside an H, those must also match the metals that hold the electrons in our DFT code. If that leaves no O or no metal, the most changed one is added, which is that within 4 Å whose 1s level the defect moves most, up or down. In, Ga and Zn count as bonded to O within 2.65, 2.35 and 2.5 Å, and to H within 2.45, 2.2 and 2.25, and H to O within 1.3.", "film's_making": "The film is modelled by 8 cubic, periodic and stoichiometric cells of 180 atoms, with no surface and no hydrogen of their own. A learned potential cooled each from a melt, at 10 K/ps from 1,900 to 700 K, at no pressure. r²SCAN relaxed the cells to zero pressure, though a cube keeps a shear stress of about 1 GPa, and aged them: it put a vacancy (neutral, and +2) or a proton at each O, or a hydride beside each metal atom, relaxed, undid that and relaxed again, and kept any form that was over 0.04 eV lower with no O–O or metal–metal bond. A wider search can still find lower ones. A sputtered or ALD film isn't made so, and its structure may differ.", "known_errors": "An initial-state shift can have the wrong sign beside a defect: in our first 450 or so defects, r²SCAN's hole added 0.4 to 1.0 eV at a hydroxyl, and took 0.3 to 1.0 eV from a metal with trapped electrons, 0.2 ± 0.1 from a hydride's metal and 0.1 ± 0.2 from an O beside a vacancy. Beside a charged defect that was alone, with no free carriers, the shifts would be roughly 0.2 eV higher for each positive charge and lower for each negative one, which can be 100% of them, and that isn't added. The few drawn atoms leave the zero of the shifts with a hole unsure by about 0.04 eV, or 8% of a shift of 0.5 eV. In five defects' cells, a cutoff of 600 eV or four k-points moved r²SCAN's shifts by at most 0.01 eV, or 2% of their mean size. Between gases, such shifts were within about 5% of those of PySCF with all electrons, though each metal had only two or three gases. No larger cell was tried, and no second code has repeated a film.", "lab_check": "Against hydroxyls' measured O 1s shifts in eight crystalline hydroxides and oxyhydroxides, r²SCAN's were 14% (0.16 eV) off on average, mostly too small, which passes our bar of 25%. LAK's and HSE06's were 12% off. In amorphous InGaZnO₄, ZnGa₂O₄ and ZnAl₂O₄, seven separations of O 1s from a metal's line, less the same in that metal's own oxide, were 92% (0.23 eV) off in r²SCAN, which misses that bar, though the sources themselves scatter by 0.1 to 0.3 eV. The shifts of metal–metal bonds in GaSe and InSe had the right sign and were 33% too small, but are too few for a test. No shift at a vacancy or a hydride was checked.", "series": "XPS shifts: pairs of H in oxygen vacancies in amorphous In–Ga oxide (In:Ga = 1:2)", "cell": {"name": "cell 7, site 105", "atoms_with_no_defect": "In24 Ga48 O108", "side_Å": 13.11, "film's_density_g/cm³": 5.82}, "charge": "+2", "hydrogen_is": "one H on metal and a hydroxyl", "metals_about_the_vacant_site_in_the_perfect_film": "Ga3", "atoms_within_4_Å_of_the_defect_or_described_below,_by_their_numbers_in_this_cell,_xyz_in_Å": "the vacant site: -0.21 -0.08 -0.02; H 179: 0.00 0.00 0.00; H 180: 2.70 2.67 -1.15; O 147: 1.84 2.41 -1.52; Ga 68: 1.21 0.89 -0.47; O 141: 4.70 2.01 -0.57; Ga 67: -2.24 0.78 0.60; O 86: -2.27 -1.08 0.66; O 159: 2.82 4.92 -2.08; O 135: 1.19 -0.01 -2.35; Ga 31: 1.01 4.30 -2.36; O 151: -1.60 2.17 -0.46; Ga 57: -1.40 -2.51 -0.15; O 144: 1.06 2.29 1.01; O 87: 2.71 -0.24 -0.04; O 78: -1.34 1.09 2.20; Ga 64: 5.05 1.77 -2.38; Ga 56: 1.92 -1.94 0.83; O 98: 3.77 0.70 -2.98; In 22: 1.99 1.50 -3.71; Ga 42: -0.26 -0.22 2.93; O 142: 1.37 -0.99 2.43; O 165: 0.25 -2.98 0.73; In 13: 2.63 3.48 1.80; O 160: -0.67 -2.50 -1.92; Ga 53: 4.24 0.59 0.61; Ga 29: -0.26 -1.00 -3.03; O 175: 4.45 4.52 0.72; Ga 66: 3.34 5.72 -0.47; O 84: -1.68 0.07 -2.92; O 161: 2.02 5.23 0.83; Ga 49: -0.37 3.28 0.37; O 154: 0.63 3.07 -3.75; O 105: -0.16 4.50 -0.93; O 96: 3.65 1.58 1.99; Ga 28: 5.80 3.31 0.25; O 108: 3.30 3.01 -4.64; O 77: 5.68 3.38 -3.10; In 23: 4.11 4.70 -3.82; O 124: 2.36 -2.65 -0.96; O 129: -1.23 -1.76 3.23; In 20: 3.07 -1.14 -2.24", "atoms": [{"line": "O 1s of atom 147", "is": "a hydroxyl's O", "neighbours_(and_how_many_O_each_metal_has)": "Ga at 1.96 Å (4 O), Ga at 2.23 Å (5 O), In at 2.38 Å (6 O); H at 0.970 Å", "from_the_defect_Å": 0.97, "in_the_perfect_film": "Ga at 1.85 Å (5 O), Ga at 1.98 Å (5 O), In at 2.23 Å (6 O)", "moved_from_there_Å": 0.16, "initial-state_shift_in_r²SCAN_eV": 0.9, "of_which_the_change_from_the_perfect_film_eV": 1.73, "shift_with_the_hole_eV": {"r²SCAN": 1.41, "LAK": 1.55, "HSE06": 1.41}}, {"line": "Ga 2p of atom 68", "is": "the nearest metal to an H on metal", "neighbours": "O at 1.93, 1.96, 2.04 and 2.08 Å; H at 1.57 Å; nearest metal Ga at 2.98 Å", "from_the_defect_Å": 1.57, "in_the_perfect_film": "O at 1.85, 1.86, 1.98, 2.08 and 2.10 Å; nearest metal Ga at 2.96 Å", "moved_from_there_Å": 0.15, "initial-state_shift_in_r²SCAN_eV": 0.5, "of_which_the_change_from_the_perfect_film_eV": 0.39, "shift_with_the_hole_eV": {"r²SCAN": 0.33, "LAK": 0.39, "HSE06": 0.33}}], "other_atoms_within_4_Å": {"columns": "the atom (and its neighbours), its distance from the defect in Å, its initial-state shift in r²SCAN, and the change in that from the perfect film, in eV", "rows": ["O 141 (Ga3) 2.18 0.68 0.22", "Ga 67 (4 O, was 5 O) 2.28 -0.02 0.31", "O 86 (Ga3) 2.38 0.59 0.36", "O 159 (InGa2) 2.43 0.55 0.25", "O 135 (In2Ga2) 2.63 0.19 0.16", "Ga 31 (5 O) 2.64 0.08 0.35", "O 151 (InGa2) 2.67 -0.12 0.28", "Ga 57 (5 O, was 4 O) 2.71 0.79 0.36", "O 144 (InGa2) 2.72 0.14 0.06", "O 87 (InGa3) 2.72 0.79 0.03", "O 78 (InGa2) 2.75 0.03 0.19", "Ga 64 (4 O) 2.79 -0.12 0.07", "Ga 56 (5 O) 2.85 0.30 0.01", "O 98 (In2Ga) 2.89 -0.44 0.04", "In 22 (6 O) 2.90 -0.14 0.31", "Ga 42 (4 O) 2.95 0.03 0.11", "O 142 (Ga3) 2.96 0.33 0.14", "O 165 (In2Ga2) 3.04 0.38 -0.08", "In 13 (6 O) 3.07 0.33 -0.04", "O 160 (InGa3) 3.11 0.51 -0.22", "Ga 53 (4 O) 3.13 0.28 0.03", "Ga 29 (4 O) 3.15 -0.30 -0.10", "O 175 (In2Ga2) 3.16 0.44 -0.07", "Ga 66 (5 O, was 4 O) 3.19 0.49 0.02", "O 84 (Ga2) 3.26 -0.89 -0.07", "O 161 (InGa2) 3.31 -0.05 -0.09", "Ga 49 (4 O) 3.32 -0.21 0.14", "O 154 (InGa2) 3.34 0.18 0.41", "O 105 (InGa2) 3.40 -0.22 0.20", "O 96 (InGa2) 3.46 -0.19 -0.07", "Ga 28 (4 O) 3.46 -0.04 -0.02", "O 108 (In3) 3.55 -0.27 0.03", "O 77 (InGa2) 3.63 0.21 0.01", "In 23 (5 O) 3.64 0.35 0.10", "O 124 (In3Ga) 3.68 0.11 0.07", "O 129 (In2Ga2, was In2Ga) 3.80 0.08 0.39", "In 20 (6 O) 3.97 -0.46 0.08"]}, "initial-state_shifts_in_r²SCAN_of_the_cell's_106_O_other_than_a_hydroxyl's": {"mean_change_from_the_perfect_film_of_the_22_within_4_Å_eV": 0.1, "greatest_eV": {"here": 1.16, "at_the_same_sites_in_the_perfect_film": 1.1}, "number_over_+0.8_eV": {"here": 2, "at_the_same_sites_in_the_perfect_film": 2}}, "rough_addition_to_the_shifts_beside_the_defect_if_it_were_alone,_with_no_background_or_free_carriers,_as_a_point_charge_in_the_film's_calculated_static_permittivity_eV": 0.41, "mean_seconds_for_one_hole_on_16_vCPUs,_with_the_last_two_starting_from_r²SCAN's_orbitals": {"the start in PBEsol": 244, "r²SCAN": 380, "LAK": 482, "HSE06": 2558}, "run_times": ["r²SCAN ground state, with core levels and field gradients, in VASP, 2 runs (180 to 181 atoms): 557 to 566 s each on 16 vCPUs (Intel Xeon).", "single points with a core hole in r²SCAN, then LAK, then HSE06, in VASP, 2 runs (181 atoms): 3,557 to 3,773 s each on 16 vCPUs (AMD EPYC, Intel Xeon).", "LAK ground state, with core levels and field gradients, in VASP (181 atoms): 947 s on 16 vCPUs (AMD EPYC).", "HSE06 ground state, with core levels and field gradients, in VASP (181 atoms): 3,180 s on 16 vCPUs (AMD EPYC)."]}